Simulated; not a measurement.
{"fragment": "CoCp(CO)", "formula": "CoC6H5O", "abbreviations": {"Cp": "cyclopentadienyl, C5H5"}, "face": "Co(0001)", "about": "Part of a network of reactions for the thermal atomic layer deposition of Co on itself. The slab was cut from the crystal at rev-vdW-DF2's lattice (a = 2.478, c = 4.003 Å), and is 6.0 Å thick, with its lowest 50% of atoms held. It's a magnet in rev-vdW-DF2, with up to 1.7 μB on an atom, and the learned potentials that proposed its structures take no spin. In rev-vdW-DF2's tests of this slab with Cl, CO and an adatom, a finer k-mesh than the energies' moved an energy of adsorption by up to 0.02 eV (1.2%), a wider cell (where the site was the same) by 0.01 eV (0.7%), and more held layers by 0.02 eV (0.9%), where the percentages are of those energies' mean size. r²SCAN+rVV10 makes the clean slab a stronger magnet than rev-vdW-DF2 does (1.80 μB an atom against 1.67), and can stand apart on it: counted from CH₄ and H₂, it puts a C atom 0.67 eV higher, against at most 0.13 on the pure metals without spin.", "method": "Plane-wave PAW DFT. rev-vdW-DF2 made the structures and vibrations, from starts that learned potentials proposed, and r²SCAN+rVV10, optB88-vdW and RPBE are single points on those structures. optB88-vdW is close kin to rev-vdW-DF2, so their agreement shows little, and RPBE has no dispersion, so it binds large fragments too weakly. A star marks what is adsorbed. Each fragment is alone in its cell on a clean face, where a film that grows is crowded and rough. Energies are electronic, with no zero-point energy unless they say so. The slab is Co64, with its lowest 32 atoms held, in a cell of 0.85 nm² by 22.5 Å, with a dipole correction. Its k-mesh is 2×2 shifted for structures and 3×3 shifted for energies, which are extrapolated from a Gaussian smearing of 0.2 eV. Each energy had a search for lower electronic states. rev-vdW-DF2's also tested for a magnet, and the other methods have spin only where it found one. Free molecules and solids were relaxed in rev-vdW-DF2 too, in cells and meshes of their own, and each method has one cutoff for them and the slab. Atoms count as bonded within 1.22 times the sum of their covalent radii plus 0.1 Å, and hollows of different stacking aren't told apart. Wavenumbers are with the slab held still, so by the reduced mass the stretch of a bond to one of its atoms is too low, by up to about half where that atom is much the lighter.", "search": "The learned potential PET-MAD relaxed 112 starts, which were made by docking it at random sites. It then tried 96 changes to the lowest. Another learned potential relaxed 144 more starts. DFT relaxed 6 of the proposed structures.", "known_errors": ["Against 9 binding energies of H, O and small molecules on Ru, Rh and Ir, derived from measurements, the mean absolute error was 0.33 eV (29% of the mean size) in rev-vdW-DF2, 0.49 (43%) in r²SCAN+rVV10, 0.33 (29%) in optB88-vdW and 0.29 (25%) in RPBE. In rev-vdW-DF2, all of them were too strong. RPBE's error is mostly that of NH₃ and two alkanes, which it binds too weakly or not at all. In rev-vdW-DF2, 7 differences between them of over 0.2 eV (0.61 on average) were 25% off, and 100% had the right sign. So rev-vdW-DF2 missed our pass mark (0.2 eV and 25%, with differences under 50% off and 85% right in sign). Trends between faces are barely tested. No measured case had a halogen, a precursor or a large ligand, or was on Mo or a compound.", "In all 26 whole reactions that were checked against tabulated enthalpies (of metal halides, carbonyls and RuO₄), all four methods put the way from the gaseous precursor to the film too far uphill, by a mean 1.6 to 1.9 eV a molecule (47% to 57% of the mean size). Their spread doesn't show this error, and how it's shared among the steps is unknown.", "A random 75 early fragments were searched again, about three times as hard and from another seed. In rev-vdW-DF2 that found a state over 0.1 eV lower (3% of a mean formation energy) in 6 of them, by at most 0.8 eV. The larger ones among them had had about 50 to 65 starts on PET-MAD, where later ones have 112."], "first_starts_that_became_something_else_on_PET-MAD": {"Co(CCHCHCHC)(CO)* + 2 H*": 1, "Co(cyclo[CCHCHCHCH])(CO)* + H*": 1}, "formation_energy_eV": {"reaction": "Co(solid) + 6 CH4(g) + H2O(g) → CoCp(CO)* + 10.5 H2(g)", "rev-vdW-DF2": 5.93, "r²SCAN+rVV10": 6.99, "optB88-vdW": 5.86, "RPBE": 7.94, "range": "2.08 eV, 31% of their mean size (1.13 eV without RPBE)", "signs": "agree"}, "in_rev-vdW-DF2": {"bonded": "Co to 3 Co; C to 3 Co; O to 1 Co", "bonds_to_the_slab_Å": {"Co1–Co(s)": [2.31, 2.47, 2.55], "C12–Co(s)": [2.04, 2.04, 2.12], "O13–Co(s)": [2.08]}, "own_bonds_Å": {"Co1–C2": 2.07, "Co1–C4": 2.07, "C2–C4": 1.43, "Co1–C6": 2.1, "C4–C6": 1.43, "Co1–C8": 2.12, "C6–C8": 1.43, "Co1–C10": 2.1, "C2–C10": 1.43, "C8–C10": 1.43, "Co1–C12": 1.81, "C12–O13": 1.25}, "bader_charge_e": -0.46, "bader_charges_e": {"Co1": 0.43, "C2": -0.09, "C4": -0.09, "C6": -0.1, "C8": -0.11, "C10": -0.1, "C12": 0.34, "O13": -1.08}, "work_function_eV": {"clean": 5.21, "with_it": 4.44}, "d_band_centre_of_the_bonded_atoms_when_clean_eV": -1.39, "moment_of_the_cell_μB": {"clean": 106.89, "with_it": 105.98}, "largest_move_of_a_slab_atom_Å": 0.09, "wavenumbers_cm-1": "38 48 77 91 125 127 158 255 309 332 347 371 445 535 567 573 800 807 808 819 825 883 891 991 995 1039 1043 1106 1243 1330 1337 1401 1405 1447 3117 3133 3138 3144 3153", "poses_and_their_eV_above_it_on_the_structures_mesh": [["Co to 3 Co; C to 3 Co; O to 1 Co", 0.0], ["Co to 3 Co; C to 1 Co (×5); C to 3 Co", 0.34], ["Co to 3 Co; C to 1 Co (×3); C to 3 Co", 0.47], ["Co to 4 Co; C to 1 Co (×2); C to 3 Co (×2)", 0.57]], "structure_Å": "Co1 0.00 0.00 1.95; C2 -0.70 -0.13 3.90; H3 -1.40 -0.90 4.22; C4 0.72 -0.25 3.88; H5 1.30 -1.12 4.18; C6 1.26 0.96 3.34; H7 2.31 1.18 3.18; C8 0.16 1.83 3.03; H9 0.24 2.83 2.63; C10 -1.05 1.15 3.37; H11 -2.06 1.54 3.23; C12 -0.11 -1.75 1.52; O13 -0.14 -2.86 2.09; Co(s) -1.38 -1.06 0.09; Co(s) 1.15 -1.08 0.06; Co(s) -0.13 1.15 -0.04; Co(s) -0.13 -3.28 0.05"}, "run_times": ["a search for a fragment's poses with the learned potential PET-MAD (77 atoms): 541 s on 16 vCPUs (Intel Xeon).", "relaxations with a learned potential, and not DFT (77 atoms): 20 s on one shared H100.", "rev-vdW-DF2 relaxation of a slab, 7 runs (64 to 77 atoms): 82 to 1,269 s each on 16 vCPUs (AMD EPYC, Intel Xeon).", "rev-vdW-DF2 single point on a slab, with a search for lower electronic states, 3 runs (64 to 77 atoms): 138 to 414 s each on 16 vCPUs (Intel Xeon).", "r²SCAN+rVV10 single point on a slab, with a search for lower electronic states, 2 runs (64 to 77 atoms): 241 to 309 s each on 16 vCPUs (AMD EPYC).", "optB88-vdW single point on a slab, with a search for lower electronic states, 2 runs (64 to 77 atoms): 193 to 277 s each on 16 vCPUs (AMD EPYC, Intel Xeon).", "RPBE single point on a slab, with a search for lower electronic states, 2 runs (64 to 77 atoms): 124 to 508 s each on 16 vCPUs (AMD EPYC, Intel Xeon).", "rev-vdW-DF2 force constants of an adsorbate by finite differences in the DFT code, 3 runs (77 atoms): 448 to 1,687 s each on 16 vCPUs (AMD EPYC, Intel Xeon)."]}